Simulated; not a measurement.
{"formula": "Ba6PtP2", "space_group": "C2/m", "property": "one free layer's structure and bands, and the energy to peel it off the crystal", "method": {"name": "r²SCAN+rVV10", "program": "dft", "known_error": "In our tests its exfoliation energies lay within the wide scatter of measurements for three crystals and 35% under the one measurement for a fourth, and of gapless layers only graphene has been compared, whose work function it put 0.3 eV too low."}, "notes": ["The layer's values leave out spin–orbit coupling.", "The layer was relaxed with about 14 Å of vacuum between its images, keeping its symmetry, and wasn't tested for distortions or unstable vibrations. Its cell is converged to about 0.3% by its stress, with any steps made between relaxations in fixed cells.", "The space group and the ground state are the bulk crystal's, as are the sizes of the errors in the later notes, though their warnings about the method hold for the layer too."], "caution": "Some of these results are doubtful; see the notes after them.", "structure": {"free_layer": {"layer_group_in_its_standard_setting": "c2/m11", "cell": {"a": 4.651, "b": 12.336, "gamma": 100.87}, "columns": ["element", "x", "y", "height_Å"], "atoms": [["Ba", 0.2261, 0.4522, -1.735], ["Ba", 0.5549, 0.1098, -1.687], ["Ba", 0.891, 0.782, -1.511], ["Ba", 0.109, 0.218, 1.511], ["Ba", 0.4451, 0.8902, 1.687], ["Ba", 0.7739, 0.5478, 1.735], ["Pt", 0.0, 0.0, 0.0], ["P", 0.6703, 0.3407, -0.145], ["P", 0.3297, 0.6593, 0.145]], "relaxed_in": "r²SCAN+rVV10"}, "bulk_crystal": {"cell": {"a": 20.591, "b": 4.61, "c": 9.461, "beta": 105.26}, "sites": [["Ba", "4i", 0.1564, 0, 0.1027], ["Ba", "4i", 0.1737, 0, 0.5693], ["Ba", "4i", 0.4912, 0, 0.7658], ["Pt", "2a", 0, 0, 0], ["P", "4i", 0.3332, 0, 0.6635]], "relaxed_in": "r²SCAN+rVV10", "starting_structure": "a calculated one from the Alexandria database"}}, "values": {"exfoliation_energy_meV_per_Å2": 35.3, "exfoliation_energy_meV_per_atom": 217, "layer_band_gap_eV": 0.0, "layer_states_at_fermi_level_per_eV_per_atom": 0.94, "layer_work_function_eV": 2.71, "layer_magnetic_order": "none", "layer_thickness_between_outermost_nuclei_Å": 3.47, "layer_strain_when_freed_percent": 0.9, "layer_spacing_in_the_crystal_Å": 7.82, "shortest_contact_between_layers_Å": 5.14}, "ground_state": {"method": "r²SCAN+rVV10", "program": "dft", "energy_above_hull_meV_per_atom": 56, "magnetic_order": "none"}, "notes_on_the_results": {"notes": ["Those differ slightly, which adds to the error of any difference between the runs, and can by itself fail a check.", "The shortest contact between the crystal's layers is Ba–Ba, which may be partly a chemical bond, unlike those in the van der Waals crystals of our tests."]}, "run_times": {"this_property": ["r²SCAN+rVV10 single point, 9 runs (9 atoms, 540 k-points): 25 to 83 s each on 16 vCPUs, summing to 6.9 min.", "r²SCAN+rVV10 single point, 4 runs (9 atoms, 60 k-points, cell with vacuum): from 27 s to 8.2 min (spin-polarised) on 16 vCPUs, summing to 14 min.", "r²SCAN+rVV10 relaxation in a fixed cell, 4 runs (9 atoms, 60 k-points, cell with vacuum): from 99 s (4 steps) to 4.6 min (9 steps) on 16 vCPUs (Intel Xeon), summing to 11 min.", "r²SCAN+rVV10 single point with band energies (9 atoms, 60 k-points, bands at 98 k-points, cell with vacuum): 82 s on 16 vCPUs (Intel Xeon).", "Together these used 8.8 vCPU-hours."]}}